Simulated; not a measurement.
{"formula": "KClO4", "space_group": "Pnma", "property": "the electronic and static permittivities, Born charges and optical vibrations at Γ", "method": {"name": "the dielectric response, starting from the crystal as relaxed in HSE06", "program": "our DFT code", "run_in": "HSE06", "as_run": ["Our DFT code calculated the response to a field and the vibrations at Γ by perturbation theory in HSE06, for the relaxed crystal. The force constants come from a coarser k-mesh than usual, and are corrected by the change that r²SCAN shows between the two."], "by_quantity": ["birefringence: HSE06, of the electrons alone, at long wavelengths; in size", "refractive index: HSE06, of the electrons alone, at long wavelengths"], "in_general": "Perturbation theory gives the electronic permittivity and, except in most magnets, the Born charges. Where it can't take the ground state's functional, another stands in. Harmonic vibrations give the ions' part. Against measurements, r²SCAN's electronic permittivity was typically 5% off (HSE06's 2%), at worst 31% high or 66% low, and the top frequency 3%. Across 120 crystals, r²SCAN's static permittivity was typically 4% off below 20, and 21% above. Our DFT code gives the electrons' response and force constants. A repeat uses VASP. Our own scripts take slopes where runs give only forces or Berry phases, impose symmetry and sum rules, find the modes, and apply Gonze and Lee's formulas."}, "notes": ["Our DFT code calculated the response to a field and the vibrations at Γ by perturbation theory in HSE06, for the relaxed crystal. The force constants come from a coarser k-mesh than usual, and are corrected by the change that r²SCAN shows between the two."], "structure": {"cell": {"a": 8.938, "b": 5.774, "c": 7.367}, "sites": [["K", "4c", 0.1814, 0.25, 0.1596], ["Cl", "4c", 0.0673, 0.25, 0.6866], ["O", "4c", 0.1869, 0.25, 0.5564], ["O", "4c", 0.4256, 0.25, 0.9032], ["O", "8d", 0.0797, 0.0469, 0.8]], "relaxed_in": "HSE06", "starting_structure": "a measured one from the Crystallography Open Database"}, "values": {"electronic_permittivity": 2.07, "static_permittivity": 6.9, "refractive_index": 1.438, "birefringence": 0.003, "lowest_optical_vibration_at_Γ_in_cm⁻¹": 41, "highest_vibration_at_Γ_without_the_longitudinal_shift_in_cm⁻¹": 1234, "highest_vibration_at_Γ_with_the_longitudinal_shift_in_cm⁻¹": 1243}, "notes_on_the_results": {"notes": ["Electronic permittivity ε∞, with the ions held: 2.07 along a, 2.07 along b and 2.07 along c, with a mean of 2.07. Well below the gap and above the vibrations, the mean gives a refractive index of 1.438, and the birefringence is 0.003.", "Born charges in e, as means over directions: K +1.24, Cl +3.26, O1 −1.11 (principal values −1.79, −0.77 and −0.75), O2 −1.09 (principal values −1.86, −0.72 and −0.68), O3 −1.15 (principal values −1.90, −0.80 and −0.76).", "Static permittivity, with the ions free and the cell held: 5.62 along a, 9.06 along b and 6.04 along c, with a mean of 6.91. Of the 4.84 that the ions add to the mean, 1.62 comes from the vibration at 50 cm⁻¹ (kinetic energy 68% O and 29% K), 0.60 from that at 78 cm⁻¹ (62% O, 28% K and 10% Cl) and 0.56 from that at 119 cm⁻¹ (57% K and 36% O). The polar vibrations' mean frequency, weighted by what each adds and taken over inverse squares, is 69 cm⁻¹.", "Optical vibrations at Γ, without the longitudinal shift, run from 41 to 1234 cm⁻¹, and number 69. The lowest one's kinetic energy is 57% O and 42% K, and the highest one's 56% O and 44% Cl. With the field that a long polar wave brings, the highest frequency in any direction is 1243 cm⁻¹."]}, "run_times": {"this_calculation": ["Our DFT code, HSE06 DFPT Γ-point phonons with their ground state (24 atoms, 12 k-points): 4.4 min on 16 vCPUs (AMD EPYC).", "Our DFT code, r²SCAN DFPT Γ-point phonons with their ground state, 2 runs (24 atoms): 24 s (12 k-points) and 26 s (24 k-points) on 16 vCPUs (AMD EPYC).", "Our DFT code, HSE06 single point (24 atoms, 8 k-points): 28 s on 16 vCPUs (Intel Xeon).", "Our DFT code, HSE06 DFPT permittivity and Born charges with their ground state (24 atoms, 8 k-points): 5.7 min on 16 vCPUs (AMD EPYC).", "Together these used 3.0 vCPU-hours."]}}